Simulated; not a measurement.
{"formula": "Ni6CuZn5", "space_group": "Immm", "property": "optical response and colour of a metal", "method": {"name": "r²SCAN", "program": "dft", "known_error": "In our tests on 21 metals, its reflectance near 633 nm missed the measured one by 4 percentage points in the median, but by 19 to 28 in copper, TiN and AuAl₂, and in an earlier test by 38 in VN."}, "notes": ["The spectrum is that of independent particles, without local fields or spin–orbit coupling. The free electrons' damping isn't calculated, but taken as 0.1 eV. The transitions between bands are smeared by 0.1 eV, and their lifetimes, which would smooth peaks and dips, are left out.", "A reflectance is a flat surface's at normal incidence, and the colour is that of its mirror reflection in daylight. They and ε are means over polarisations. The film is free-standing and has that mean ε, and the sunlight is AM1.5G. The sphere is far smaller than the wavelength, and a value for a range is a mean over photon energy.", "The lowest plasmon is taken as the first energy at which ε₁ rises through zero with an ε₂ under 2, or under 5 if that zero is sharp. The strongest peak of energy loss can lie far higher. Over 8 eV ε₁ often grazes zero, so the plasmon can be many eV wide, and another zero could have counted. Its energy hasn't been tested against measurement."], "structure": {"cell": {"a": 3.811, "b": 6.298, "c": 11.434}, "sites": [["Ni", "4g", 0, 0.2521, 0], ["Ni", "8l", 0, 0.249, 0.3333], ["Cu", "2b", 0, 0.5, 0.5], ["Zn", "2c", 0.5, 0.5, 0], ["Zn", "4i", 0, 0, 0.163], ["Zn", "4j", 0.5, 0, 0.3324]], "relaxed_in": "r²SCAN", "starting_structure": "a calculated one from the Alexandria database"}, "values": {"unscreened_plasma_energy_of_free_electrons_eV": 5.6, "least_unscreened_plasma_energy_over_polarisations_eV": 4.69, "polarisation_of_plasmon_and_onset": "along b", "lowest_plasmon_eV": 12.82, "interband_onset_eV": null, "reflectance_percent": {"450 nm": 46, "550 nm": 57, "633 nm": 63, "650 nm": 63}, "permittivity_at_633_nm": {"ε1": -8.3, "ε2": 15}, "interband_ε2": {"0.5 eV": 24, "0.75 eV": 26, "1 eV": 28, "1.25 eV": 25, "1.5 eV": 22, "2 eV": 14, "3 eV": 7.7, "5 eV": 7.8}, "plasmonic_quality_−ε1/ε2_at_633_nm": 0.54, "colour_CIELAB": {"L*": 80, "a*": 0, "b*": 12, "C*": 12}, "sunlight_absorbed_by_an_opaque_piece_percent": 37, "daylight_through_a_10_nm_film_percent": 33, "width_of_hyperbolic_range_eV": 0.0, "absorption_of_a_small_sphere_in_water_um2_per_um3": {"400 to 700 nm": 24, "700 to 1350 nm": 5.0}, "mean_interband_ε2_from_800_to_2500_nm": 25}, "ground_state": {"method": "r²SCAN", "program": "dft", "energy_above_hull_meV_per_atom": 6, "magnetic_order": "none"}, "notes_on_the_results": {"notes": ["The free electrons' plasma energy is 5.60 eV (4.7 along a, 6.9 along b and 4.9 along c). The plasmon is given for light polarised along b, where the crystal conducts best. That polarisation's ε₁ first rises through zero at 3.09 eV, but with an ε₂ of 7.9 that is too damped to count as a plasmon. The lowest zero that is sharp, or has little loss, is the plasmon at 12.82 eV.", "Up to 8 eV, the mean ε₂ of the transitions between bands has a local peak of 11 at 3.7 eV. For light polarised along b, the ε₂ of the transitions between bands is already over 1 at 0.3 eV, the lowest energy that is looked at, so no onset is given. A clear window, in which it stays under 1 just above the plasmon, is looked for only where the plasmon lies under 5 eV.", "At 633 nm, depending on the polarisation, it reflects 60% along a, 67% along b and 60% along c, a contrast of 7 points.", "Between 0.5 and 5 eV, a small sphere of it in water absorbs with its most prominent peak at 2.92 eV, where its cross-section for each volume is 35 μm² per μm³ and ε is −1.4 + 7.5i for the polarisation that absorbs most. By 5 eV that cross-section has risen further, to 68. The sphere's plasmon needs ε₁ near −3.5 and a small ε₂.", "From 4.13 eV to 4.42 eV, ε₁ is negative for one polarisation and positive for another, and that is the widest of several such stretches. But to count as hyperbolic it has to be larger in size than ε₂ in both, and no such range is 0.05 eV wide. Within that stretch it comes nearest at 4.23 eV, where ε is 1.0 + 10i along a, −1.1 + 11i along b and 0.62 + 11i along c."]}, "run_times": {"this_property": ["r²SCAN single point with independent-particle optics (12 atoms, 480 k-points, 240-point k-mesh for the optics, 171 bands, k·p interpolation between the k-points): 3.1 min on 4 vCPUs (AMD EPYC)."]}}